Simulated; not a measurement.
{"formula": "Tm2O3", "space_group": "Ia-3", "property": "large polarons", "method": {"name": "r²SCAN, by Fröhlich's model and Feynman's solution of it, from the band masses, the Born charges and the vibrations at Γ", "program": "our DFT code", "known_error": "In our tests on six simple semiconductors and halides, the electrons' coupling lay within 20% of the value that follows from measurements in five (listed by Devreese, arXiv:cond-mat/0004497) and was half of it in CuCl (whose measured phonon we took from memory), and holes, edges of d or f bands and compounds of Pb, Bi or Po weren't tested; none of those tests used our PAW files with 4f in the core."}, "notes": ["With 4f held in the core, the band edges are those of the other electrons, and the real crystal may have a 4f level between them.", "Masses are in electron masses, at the polar phonons' energy from each band edge, and α is the Fröhlich coupling. The model leaves out short-range forces, which can trap a carrier whatever its α.", "Here k is in the reciprocal vectors of the cell that is given.", "The remaining notes are on the crystal's structure and ground state.", "Tm is calculated as trivalent, with its 4f electrons held in the core, so their moment and levels are left out. Its PAW file is pslibrary's, regenerated with an added f projector that was set by agreement with VASP.", "Tm's empty 4f level may really lie below the conduction band, and narrow the gap.", "The gap in r²SCAN is usually too narrow, unless a real 4f level lies inside it."], "caution": "The crystal's structure or ground state is in some doubt; see the notes after the results.", "structure": {"cell": {"a": 10.385}, "sites": [["Tm", "8a", 0, 0, 0], ["Tm", "24d", 0.2833, 0, 0.25], ["O", "48e", 0.0979, 0.1412, 0.6299]], "relaxed_in": "r²SCAN", "starting_structure": "a measured one from the Crystallography Open Database"}, "values": {"electron_frohlich_coupling": 1.78, "electron_polaron_binding_meV": 131, "electron_polaron_mass_m_e": 0.68, "hole_frohlich_coupling": null, "hole_polaron_binding_meV": null, "hole_polaron_mass_m_e": null, "mean_longitudinal_polar_phonon_meV": 71}, "ground_state": {"method": "r²SCAN", "program": "our DFT code", "energy_above_hull_meV_per_atom": 0, "magnetic_order_without_4f_moments": "none"}, "notes_on_the_results": {"notes": ["ε∞ is 3.71 and ε₀ is 12.2, and 1/ε∞ − 1/ε₀, as a mean over directions, is 0.187. The longitudinal polar modes that screen most lie at about 72 meV.", "Electrons, at Γ: the conductivity mass is 0.48, and α uses ⟨√m⟩² = 0.47. Summed over the polar modes, α is 1.78, and with a mean phonon of 71 meV the length √(ħ/2mω) is 10.6 Å. The polaron is bound by 131 meV, and its mass is 0.68.", "Holes, at a point near k = (0.4, 0, 0): the conductivity mass is 4.9, and α uses ⟨√m⟩² = 5.2, over 2 bands. Summed over the polar modes, α is 5.92, and with a mean phonon of 71 meV the length √(ħ/2mω) is 3.2 Å. The polaron is bound by 472 meV, and its mass is 55. With the band's anisotropy, the coupling adds to the polaron's mass, to first order, as α = 7.52 would in a round band. The bands' mixing, which is left out, would make the polaron heavier. By direction and band, the masses run from about 1.0 to 31 or more, so one mass stands for them only roughly. The polaron's binding and mass are unsure, since so strongly coupled a carrier may well trap itself and hop, which a large polaron's model doesn't describe. None of these numbers for the holes counts as a value, since in some directions their band turns back short of the energy at which its mass is fitted, so that the fitted masses jump from one direction to the next.", "Each band within 0.12 eV of an edge is calculated out to 0.4 Å⁻¹ from it, and interpolated smoothly between the calculated directions. The conductivity mass is from the carriers' mean squared speed in those bands, by Boltzmann's weights. Their kT is set to two fifths of the phonons' energy, so that a parabolic band's current would be carried at that energy.", "For the coupling and the range of masses, a band is taken as a parabola in each direction, which understates α and the polaron's mass where it flattens further out. Where it doesn't reach the phonons' energy, the parabola is fitted where it comes nearest to that, and is rough. In the coupling, a split-off band counts by its Boltzmann factor at 300 K, or is left out if it's over 0.04 eV away and flat in some direction. A polaron's mass is the conductivity mass times the factor that Feynman's whole solution gives for the ellipsoid that best fits its band.", "The remaining notes are on the crystal's structure and ground state.", "Learned potentials relaxed some other structures of this formula and put them higher, and DFT didn't calculate them, so one may still be lower."]}, "run_times": {"this_property": ["Our DFT code, r²SCAN DFPT Γ-point phonons, permittivity and Born charges with their ground state (40 atoms, 3×3×3 k-mesh): 9.1 min on 16 vCPUs (AMD EPYC).", "Our DFT code, r²SCAN single point with band energies, 2 runs (40 atoms, 3×3×3 k-mesh): 28 s (bands at 56 k-points) and 45 s (bands at 98 k-points) on 16 vCPUs (AMD EPYC).", "Together these used 2.7 vCPU-hours."]}}